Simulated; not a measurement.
{"what": "The passage of one Au atom through monolayer 1H-WSe₂ with O in place of one Se of the upper face.", "series": ["Metals through monolayer 1H-WSe₂ with O in place of one Se of the upper face (the metal changes)", "Au through openings in monolayer 1H-WSe₂ (the opening changes)", "Au through sheets with O in place of one chalcogen of the upper face (the sheet changes)"], "method": "Plane-wave PAW DFT in our DFT code, with a smooth cutoff about 540 eV, Gaussian smearing of 0.01 eV, a dipole correction and a search for lower electronic states at each minimum and top. Structures, and every value that names no other method, are from r²SCAN+rVV10 on Γ alone, at its own lattice constant. The values of HSE06+rVV10, rev-vdW-DF2, RPBE are single points at those structures, and not their own minima or saddles. HSE06's rVV10 has our DFT code's own fitted damping. RPBE has no dispersion. Each value under energies includes the change that r²SCAN+rVV10 gave on a Γ-centred 3×3 k-mesh. The periodic cell is neutral, with one guest, and the sheet free-standing, with no substrate, metal film or field. Energies are static, with no zero-point or thermal terms, and with collinear spin and no spin–orbit coupling.", "search": "The learned potential PET-MAD-S 1.6 proposed the structures: it dropped the atom on up to ten spots of each face (or of one, where they're alike) and put it at 16 random places in the sheet, all within 2.5 Å of the defect's middle, and relaxed 14 ways through, of which 3 had their minima relaxed in DFT. The minima and tops given here were then relaxed in r²SCAN+rVV10, with every atom free and the cell fixed, the tops by a climbing elastic band. The atom was also dropped into the widest channel in r²SCAN+rVV10 itself. The path is the lowest over all those hops, which may be joined through copies by symmetry. Hops that looked far lower than the highest weren't climbed. No path was tried on which the atom stays behind in place of one of the sheet's, so a lower route may exist. The landings and the path were chosen on the coarser k-mesh. In choosing the deepest minimum, two more within 0.15 eV of the lowest were also compared on the finer one.", "lab_check": "The barriers are unchecked, as we found no measured one for a metal's passage through a known opening. Against related measurements, mostly on supported sheets or bulk crystals, r²SCAN+rVV10 missed two of our marks. Taking a top under the free atom's energy plus 0.3 eV as passable, it gave 4 of 5 reported outcomes (3 of them inferred with DFT's help), but not the only one that was blocked, Au at bilayer silica. For K on graphene it gave a binding 46% (0.46 eV) stronger, and a height just over 7% lower, than those on graphite, against marks of 25% and 7%. It met our marks on 6 bond lengths in graphene's holes (1.2% off on average; 4 are EXAFS fits of N-doped carbon powders) and on adatoms' sites and magnetism (5 of 6 right, but not Co's site).", "known_errors": "The search can miss a lower path or minimum. A second one, with other random starts and twice the effort, moved 5 of 58 random cases' barriers by over 0.1 eV: one down by 0.4 eV (53%), and four up by 8 to 14%. Another learned potential led DFT to a barrier over 0.1 eV lower in 2 of 27 (by 4 to 5%), and to such a deeper minimum in 1 of 28 (by 7% of its binding). Cells about twice as large moved 10 barriers by 0.05 eV on average (1.5% of their mean, but 45% of the smallest), and their binding energies by up to 7%, though the cases that depend most on the k-mesh weren't among them. In 4 cases VASP, on the same structures, differed by up to 0.02 eV in the barrier (at most 8%) and up to 0.13 eV in the binding energy (29% of that one).", "definitions": "A minimum counts if the guest has pulled none of the sheet's atoms from its place and lies within 3.3 Å of the defect's axis, or else only where no other was found. A landing is the lowest such one that an atom dropped from that side relaxed into, which can lie within the sheet, or at which the proposed paths stopped at over 2.2 Å from the middle on that side, if the way from there has the same top. A barrier is the path's top over that landing, so it leaves out the energy to get away again afterwards. The binding energy is the free atom's and the empty sheet's, less that of the deepest minimum that counts, which needn't lie on the path. A height is over the sheet's middle plane, as that lies about the atom. The solid metal is fcc Au.", "empty_sheet": {"cell": "W27Se53O1", "unstrained_lattice_constant_A": 3.299, "faces_are_alike": false, "widest_straight_channel_radius_to_the_nuclei_A": 1.84, "cell_moment_muB": {"r²SCAN+rVV10": 0.0, "HSE06+rVV10": 0.0, "rev-vdW-DF2": 0.0, "RPBE": 0.0}, "highest_filled_and_lowest_empty_level_from_the_upper_vacuum_eV": {"r²SCAN+rVV10": [-5.39, -3.72], "HSE06+rVV10": [-5.61, -3.57]}, "about": "This is the lowest form that was found from starts near the plain cut. One whose atoms have hopped to other sites could be lower.", "largest_move_as_the_opening_relaxed_A": 0.24}, "free_atom_moment_muB": {"r²SCAN+rVV10": 1.0, "HSE06+rVV10": 1.0, "rev-vdW-DF2": 1.0, "RPBE": 1.0}, "energies": {"barrier_from_above_eV": {"r²SCAN+rVV10": 4.07, "HSE06+rVV10": 3.88, "rev-vdW-DF2": 4.27, "RPBE": 4.86}, "barrier_from_below_eV": {"r²SCAN+rVV10": 4.09, "HSE06+rVV10": 3.88, "rev-vdW-DF2": 4.27, "RPBE": 4.93}, "binding_energy_eV": {"r²SCAN+rVV10": 0.94, "HSE06+rVV10": 0.77, "rev-vdW-DF2": 0.82, "RPBE": 0.27}, "top_over_the_free_atom_eV": {"r²SCAN+rVV10": 3.15, "HSE06+rVV10": 3.11, "rev-vdW-DF2": 3.45, "RPBE": 4.66}, "deepest_minimum_over_the_solid_metal_eV": {"r²SCAN+rVV10": 2.87}, "top_over_the_solid_metal_eV": {"r²SCAN+rVV10": 6.96}, "deepest_minimum_over_an_adatom_on_the_perfect_sheet_eV": {"r²SCAN+rVV10": 0.01, "HSE06+rVV10": 0.04, "rev-vdW-DF2": 0.04, "RPBE": -0.01}, "top_over_an_adatom_on_the_perfect_sheet_eV": {"r²SCAN+rVV10": 4.1, "HSE06+rVV10": 3.92, "rev-vdW-DF2": 4.31, "RPBE": 4.91}}, "agreement": {"barrier_from_above": "The 4 functionals span 0.98 eV (24% of r²SCAN+rVV10's value), and agree on the sign.", "binding_energy": "The 4 functionals span 0.67 eV (71% of r²SCAN+rVV10's value), and agree on the sign.", "top_over_the_free_atom": "The 4 functionals span 1.55 eV (49% of r²SCAN+rVV10's value), and agree on the sign."}, "rates": {"about": "log₁₀ of the passages a second of an atom at the upper landing, by Arrhenius's law with an assumed, and not calculated, attempt frequency of 10¹³ per second. It leaves out getting away on the far side, and the atom's leaving by easier ways.", "at_100_C": {"r²SCAN+rVV10": -42.0, "HSE06+rVV10": -39.4, "rev-vdW-DF2": -44.7, "RPBE": -52.6, "spread_in_decades": 13.2}, "at_400_C": {"r²SCAN+rVV10": -17.5, "HSE06+rVV10": -16.0, "rev-vdW-DF2": -19.0, "RPBE": -23.4, "spread_in_decades": 7.3}}, "landing_from_above": {"height_A": 3.66, "nearest_neighbours_A": {"Se": [2.72, 2.72]}, "guest_hirshfeld_moment_muB": 0.6, "guest_bader_charge_e": -0.08, "largest_move_of_a_sheet_atom_A": 0.02, "cell_moment_muB": {"r²SCAN+rVV10": 1.0, "HSE06+rVV10": 1.0, "rev-vdW-DF2": 1.0, "RPBE": 1.0}, "highest_filled_and_lowest_empty_level_from_the_upper_vacuum_eV": {"r²SCAN+rVV10": [-5.11, -4.46], "HSE06+rVV10": [-5.14, -4.19]}}, "landing_from_below": {"height_A": -3.96, "nearest_neighbours_A": {"Se": [2.5]}, "guest_hirshfeld_moment_muB": 0.65, "guest_bader_charge_e": -0.14, "largest_move_of_a_sheet_atom_A": 0.03, "cell_moment_muB": {"r²SCAN+rVV10": 1.0, "HSE06+rVV10": 1.0, "rev-vdW-DF2": 1.0, "RPBE": 1.0}, "highest_filled_and_lowest_empty_level_from_the_upper_vacuum_eV": {"r²SCAN+rVV10": [-4.99, -4.17], "HSE06+rVV10": [-5.04, -3.93]}}, "top_of_the_path": {"height_A": -0.71, "nearest_neighbours_A": {"Se": [2.38, 2.73, 2.74], "W": [2.5, 2.73, 3.12, 3.18]}, "guest_hirshfeld_moment_muB": 0.04, "guest_bader_charge_e": -0.3, "sheet_bonds_opened": ["Se–W from 2.55 to 4.02 Å", "Se–W from 2.53 to 4.83 Å"], "sheet_bonds_made": ["Se–W from 4.05 to 2.66 Å", "Se–W from 4.08 to 2.63 Å"], "largest_move_of_a_sheet_atom_A": 1.54, "cell_moment_muB": {"r²SCAN+rVV10": 1.0, "HSE06+rVV10": 1.0, "rev-vdW-DF2": 1.0, "RPBE": 1.0}, "highest_filled_and_lowest_empty_level_from_the_upper_vacuum_eV": {"r²SCAN+rVV10": [-4.84, -4.3], "HSE06+rVV10": [-5.07, -4.16]}, "energy_of_bending_the_sheet_alone_eV": 6.61}, "path": {"about": "From above to below, in r²SCAN+rVV10, without the finer mesh. Energies count from the landing from above, and the images' include the smearing's entropy.", "steps": [{"minimum_eV": 0.0, "height_A": 3.66, "nearest_neighbours_A": {"Se": [2.72, 2.72]}}, {"hop": "not climbed, as it looked far lower than the highest"}, {"minimum_eV": -0.05, "height_A": 3.84, "nearest_neighbours_A": {"Se": [2.56]}}, {"hop": "climbed", "top_eV": 4.01, "images_height_A": [3.84, 3.87, 2.84, 1.41, 0.43, -0.71, -1.47, -3.03, -3.78], "images_eV": [-0.05, 0.01, 1.34, 3.57, 3.65, 4.01, 2.8, 1.14, 0.0], "images_cell_moment_muB": [1.0, 1.0, 1.0, 1.0, 1.0, 1.0, 1.0, 1.0, 1.0]}, {"minimum_eV": 0.0, "height_A": -3.78, "nearest_neighbours_A": {"Se": [2.78, 2.82, 2.92]}}, {"hop": "not climbed, as it looked far lower than the highest"}, {"minimum_eV": -0.02, "height_A": -3.96, "nearest_neighbours_A": {"Se": [2.5]}}], "crosses_this_far_from_the_axis_A": 2.7, "higher_paths_tops_eV": [4.13, 4.24]}, "structures": {"about": "Cartesian positions in Å, from r²SCAN+rVV10, of the guest and of 24 of the sheet's atoms about its way.", "cell": [[14.846, 8.572, 0.0], [-14.846, 8.572, 0.0], [0.0, 0.0, 17.0]], "empty": ["W 3.28 -1.89 -0.03", "W 1.55 0.89 -0.09", "Se 3.20 0.01 1.63", "Se 3.30 0.01 -1.69", "W -1.55 0.89 -0.09", "O 0.00 0.00 0.94", "Se 0.00 0.00 -1.90", "Se -1.61 2.77 1.63", "Se -1.66 2.85 -1.69", "W 0.00 3.79 -0.03", "Se 1.61 2.77 1.63", "Se 1.66 2.85 -1.69", "W -1.63 -4.74 0.01", "Se 0.00 -5.70 1.68", "Se 0.00 -5.72 -1.65", "W -3.28 -1.89 -0.03", "Se -1.59 -2.78 1.63", "Se -1.64 -2.86 -1.69", "W 1.63 -4.74 0.01", "W 0.00 -1.79 -0.09", "Se 1.59 -2.78 1.63", "Se 1.64 -2.86 -1.69", "Se -3.20 0.01 1.63", "Se -3.30 0.01 -1.69"], "landing_from_above": ["Au -1.51 -0.87 3.59", "W 3.28 -1.89 -0.03", "W 1.55 0.89 -0.10", "Se 3.20 0.01 1.63", "Se 3.30 0.01 -1.69", "W -1.55 0.90 -0.10", "O 0.00 0.00 0.94", "Se 0.00 0.00 -1.90", "Se -1.61 2.76 1.63", "Se -1.66 2.85 -1.70", "W 0.00 3.78 -0.03", "Se 1.61 2.77 1.63", "Se 1.66 2.85 -1.69", "W -1.63 -4.75 0.00", "Se 0.00 -5.70 1.68", "Se 0.00 -5.73 -1.66", "W -3.27 -1.89 -0.02", "Se -1.58 -2.76 1.64", "Se -1.64 -2.86 -1.69", "W 1.63 -4.74 0.00", "W 0.00 -1.79 -0.10", "Se 1.59 -2.77 1.63", "Se 1.64 -2.86 -1.70", "Se -3.19 0.01 1.64", "Se -3.30 0.01 -1.69"], "landing_from_below": ["Au -1.76 -2.01 -4.01", "W 3.28 -1.89 -0.03", "W 1.55 0.90 -0.09", "Se 3.20 0.01 1.63", "Se 3.30 0.02 -1.69", "W -1.55 0.89 -0.10", "O 0.00 0.01 0.94", "Se 0.00 0.00 -1.91", "Se -1.61 2.77 1.62", "Se -1.66 2.85 -1.70", "W 0.00 3.79 -0.03", "Se 1.61 2.77 1.63", "Se 1.66 2.85 -1.69", "W -1.64 -4.76 0.01", "Se 0.00 -5.70 1.68", "Se 0.00 -5.73 -1.66", "W -3.29 -1.88 -0.02", "Se -1.59 -2.78 1.62", "Se -1.64 -2.85 -1.66", "W 1.63 -4.74 0.00", "W 0.01 -1.78 -0.09", "Se 1.59 -2.77 1.63", "Se 1.64 -2.86 -1.70", "Se -3.20 0.01 1.63", "Se -3.30 0.01 -1.70"], "top_of_the_path": ["Au -0.78 -2.08 -0.89", "W 3.55 -2.13 0.08", "W 1.63 1.50 -0.10", "Se 3.12 -0.01 1.63", "Se 3.24 -0.04 -1.56", "W -1.45 0.93 -0.16", "O 0.18 0.43 0.97", "Se 0.24 0.38 -1.98", "Se -1.58 2.77 1.58", "Se -1.63 2.92 -1.71", "W 0.03 3.95 -0.03", "Se 1.61 3.08 1.77", "Se 1.72 3.23 -1.81", "W -1.87 -4.91 -0.14", "Se -0.10 -5.67 1.59", "Se -0.02 -5.74 -1.67", "W -3.43 -2.06 -0.24", "Se -1.79 -3.04 1.46", "Se -2.28 -3.36 -2.24", "W 1.70 -4.84 0.02", "W 1.29 -0.95 -0.06", "Se 1.63 -2.85 1.65", "Se 1.71 -2.91 -1.67", "Se -3.10 -0.15 1.47", "Se -3.25 -0.02 -1.77"]}, "run_times": ["relaxation with r²SCAN+rVV10 in our DFT code (3 atoms): 8 s on 8 vCPUs (AMD EPYC).", "starting structures, relaxed by the learned potential PET-MAD-S 1.6 (81 atoms): 41 s on 4 vCPUs (AMD EPYC).", "r²SCAN+rVV10 relaxations in our DFT code, with searches for lower electronic states, 15 runs (81 to 82 atoms): 166 to 475 s each on 16 vCPUs (AMD EPYC, Intel Xeon).", "a search for resting places and paths, by the learned potential PET-MAD-S 1.6 (82 atoms): 1,724 s on 8 vCPUs (AMD EPYC).", "r²SCAN+rVV10 climbing elastic band in our DFT code, with a search for lower electronic states at its top, 3 runs (82 atoms): 3,256 to 3,952 s each on 16 vCPUs (AMD EPYC).", "single points in our DFT code, with searches for lower electronic states, by r²SCAN+rVV10, rev-vdW-DF2, RPBE, 7 runs (1 to 82 atoms): 37 to 1,141 s each on 16 vCPUs (AMD EPYC, Intel Xeon 6975P-C).", "HSE06+rVV10 single point in our DFT code, started from r²SCAN+rVV10's, with searches for lower electronic states, 5 runs (1 to 82 atoms): 15 to 51 s each on one H200.", "single points in our DFT code, with searches for lower electronic states, by r²SCAN+rVV10 (81 atoms): 416 s on 16 vCPUs (AMD EPYC).", "r²SCAN+rVV10 relaxation of the solid metal in our DFT code (1 atoms): 9 s on 8 vCPUs (AMD EPYC)."]}